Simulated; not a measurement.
{"formula": "FeIn(AsO4)2", "space_group": "I-4m2", "property": "surface energy and band edges", "of": {"face": "(1 1 0)", "terminations": ["2 O, with FeAs at 0.87 Å beneath it as cut", "2 O, with InAs at 0.90 Å beneath it as cut"]}, "method": {"name": "r²SCAN+U (U = 2.5 eV on Fe) on a slab, with HSE06 for the band edges that are marked so", "program": "dft", "known_error": "Magnets with a gap are untested, and on ten faces of other crystals ionisation energies were on average 0.8 eV too low in r²SCAN and 0.4 eV off in HSE06, and up to 1.7 and 1.1 too low. No slab in those tests had a U."}, "notes": ["The slab was started in the crystal's magnetic order, and no other was tried at the face.", "The band edges are the crystal's own, and leave out the face's states in the gap, which either side may hold.", "The moments are sizes, for each element's outermost atoms, however deep those lie. Each is within a sphere whose radius is about 0.4 of its atom's shortest bond, so a change in that bond at the face changes the value by that alone.", "The cut breaks 6.9 Fe–O (2.11 Å) and 6.9 In–O (2.15 Å) bonds per nm², for the two new faces together.", "The slab's two sides differ, so its energy and stress are their means, and any pair of numbers is in the order of the terminations.", "With a U, the d or f electrons at a face may have several states, and no other was sought.", "The slab is bare and stoichiometric. A learned potential (PET-OMat) chose its cut and starting positions, from which r²SCAN+U relaxed it, with its middle held. A reconstruction may have been missed.", "The remaining notes are on the crystal's structure and ground state.", "In our tests on oxides, the gap in r²SCAN with a U missed measured ones by 0.5 eV on average, and was about as often too wide as too narrow.", "r²SCAN+U can choose the wrong magnetic order, or give one to a crystal that really has none."], "values": {"mean_surface_energy_J_per_m2": 0.81, "ionisation_energy_eV": [8.82, 8.28], "electron_affinity_eV": [6.12, 5.58], "ionisation_energy_hse06_eV": [9.73, 9.19], "electron_affinity_hse06_eV": [5.83, 5.29], "filled_surface_states_above_valence_top_eV": 0.5, "mean_tensile_surface_stress_averaged_over_directions_N_per_m": 2.8, "outer_atoms_move_out_from_slab_middle_A": [{"O": 0.08}, {"O": 0.06}], "moment_within_spheres_of_topmost_atoms_μB": [{"Fe": 3.96}, {"Fe": 4.09}], "their_moment_within_spheres_in_the_crystal_μB": [{"Fe": 4.12}, {"Fe": 4.12}]}, "structure": {"cell": {"a": 6.682, "c": 6.151}, "sites": [["Fe", "2a", 0, 0, 0], ["In", "2c", 0, 0.5, 0.25], ["As", "2b", 0, 0, 0.5], ["As", "2d", 0, 0.5, 0.75], ["O", "8i", 0.1832, 0, 0.6878], ["O", "8i", 0.3087, 0, 0.0694]], "relaxed_in": "r²SCAN+U (U = 2.5 eV on Fe)", "starting_structure": "a calculated one from the Alexandria database", "slab": {"atoms": 72, "thickness_A": 28.3, "surface_cell": {"a": 5.64, "b": 5.64, "gamma": 113.9}}}, "ground_state": {"method": "r²SCAN+U", "program": "dft", "energy_above_hull_meV_per_atom": 75, "magnetic_order": "antiferromagnetic"}, "run_times": {"this_property": ["The learned potential PET-OMat, first guess at the structure, which DFT may not use (24 atoms): 8 s on 4 vCPUs (AMD EPYC).", "The learned potential PET-OMat, screening and relaxations of candidate slabs, 4 runs: from 3.1 min (at most 96 atoms, 1 face) to 11 min (at most 200 atoms, 4 faces) on 16 vCPUs, summing to 26 min.", "r²SCAN+U relaxation in a fixed cell, 6 runs (spin-polarised, cell with vacuum): from 46 s (48 atoms, 9 k-points, 7 steps) to 5.7 min (120 atoms, 6 k-points, 12 steps) on 16 vCPUs, summing to 14 min.", "r²SCAN+U single point, 11 runs (spin-polarised, cell with vacuum): from 21 s (48 atoms, 9 k-points) to 2.7 min (144 atoms, 8 k-points) on 16 vCPUs (AMD EPYC), summing to 13 min.", "r²SCAN+U single point, 3 runs (24 atoms, spin-polarised): from 25 s to 41 s (both of those: 48 k-points) on 4 vCPUs (AMD EPYC), summing to 97 s.", "r²SCAN+U single point with band energies, 3 runs (spin-polarised, cell with vacuum): from 2.5 min (72 atoms, 16 k-points, bands at 38 k-points) to 5.2 min (120 atoms, 8 k-points, bands at 22 k-points) on 16 vCPUs (AMD EPYC), summing to 11 min.", "r²SCAN+U single point with band energies (24 atoms, 32 k-points, bands at 1 k-point, spin-polarised): 19 s on 4 vCPUs (AMD EPYC).", "HSE06 single point with band energies (24 atoms, 32 k-points, bands at 1 k-point, spin-polarised): 2.0 min on 16 vCPUs (AMD EPYC).", "HSE06 single point, 3 runs (spin-polarised, cell with vacuum): from 2.6 min (48 atoms, 9 k-points) to 5.1 min (72 atoms, 6 k-points) on 16 vCPUs (AMD EPYC), summing to 11 min.", "Together these used 21 vCPU-hours.", "These runs were for 3 cuts of its faces together."]}}